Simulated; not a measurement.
{"formula": "CaGaBi2", "space_group": "P4/mmm", "property": "electric field gradients and quadrupole couplings", "method": {"name": "r²SCAN+rVV10", "program": "dft", "known_error": "In our tests on 74 crystals, 83 quadrupole couplings of various elements lay typically 10% from the measured ones, and within 25% four times in five, though small ones can be far off."}, "notes": ["The gradients are for atoms at rest. Vzz is the tensor's principal value of largest size. A coupling is the size of eQVzz/h, for the isotope's tabulated quadrupole moment Q (Stone, IAEA, INDC(NDS)-0833, 2021, and for Bi arXiv:2503.19488). The gradients are calculated with harder PAW data than usual, which can change the gradients at elements other than Bi by about a tenth.", "Spin–orbit coupling is left out, which can move the gradients at and beside Bi. In our tests it moved some heavy elements' by next to nothing, and Bi's in Bi₂Se₃ by over half."], "caution": "Some of these results are doubtful; see the notes after them.", "values": {"sites": {"Ca": {"Vzz_1e21_V_per_m2": -0.67, "asymmetry": 0.0, "isotope": "43Ca", "quadrupole_coupling_size_MHz": 0.66, "highest_NQR_line_MHz": 0.141}, "Ga": {"Vzz_1e21_V_per_m2": 2.4, "asymmetry": 0.0, "isotope": "69Ga", "quadrupole_coupling_size_MHz": 9.92, "highest_NQR_line_MHz": 4.96}, "Bi": {"Vzz_1e21_V_per_m2": 53.8, "asymmetry": 0.71, "Vzz_axis": "at right angles to c", "isotope": "209Bi", "quadrupole_coupling_size_MHz": 549, "highest_NQR_line_MHz": 87.7}}}, "structure": {"cell": {"a": 4.835, "c": 4.669}, "sites": [["Ca", "1a", 0, 0, 0], ["Ga", "1c", 0.5, 0.5, 0], ["Bi", "2e", 0, 0.5, 0.5]], "relaxed_in": "r²SCAN+rVV10", "starting_structure": "a calculated one from the Alexandria database"}, "ground_state": {"method": "r²SCAN+rVV10", "program": "dft", "energy_above_hull_meV_per_atom": 105, "magnetic_order": "none"}, "notes_on_the_results": {"notes": ["By Löwdin's projections, Bi's p orbital along the axis of Vzz holds 0.93 electrons, and the two across it 1.17 each on average. These counts move charge from anions to cations, so they compare only between sites with like neighbours, and to about 0.03 electron. In our tests such counts followed large changes of a gradient, but not always those of about 10%.", "At Ca and Ga, a coarser mesh of k-points may change the gradient by up to a quarter, or by 0.04 × 10²¹ V/m² where it is small."]}, "run_times": {"this_property": ["r²SCAN+rVV10 single point with electric field gradients, 2 runs (4 atoms, 800 eV cutoff): 19 s (3,456 k-points) and 36 s (9,248 k-points) on 16 vCPUs (AMD EPYC).", "r²SCAN+rVV10 single point (4 atoms, 1,936 k-points): 20 s on 4 vCPUs (AMD EPYC).", "Together these used 16 vCPU-minutes."]}}